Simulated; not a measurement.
{"formula": "SrPdAl6", "space_group": "P4/mmm", "property": "orbital make-up of the electronic states", "method": {"name": "r²SCAN, with Löwdin's projections of the states", "program": "our DFT code", "known_error": "In our tests on 61 crystals, our DFT code and VASP agreed within 0.05 eV on a centre and 1 point on a share nine times in ten, but another choice of orbitals often changes a share by 10 to 60% of itself, and typically moves a centre by 0.1 eV, or by 0.3 for an early metal's d and 0.7 for a metal's p."}, "notes": ["Our DFT code projects the states on free atoms' orbitals, made orthogonal by Löwdin's method, and our own script averages over energy, so counts and shares are approximate.", "A shell's centre is the mean energy of the middle 80% of its filled states, over all its element's atoms, and its marks are the means around their 10% and 90% points. Its count includes its share of the bonds, so a formally empty shell has one too.", "Energies are from the Fermi level, and states are counted down to −12 eV, or −17 for Al 3p. A shell may have gaps between its marks, so its centre is a mean and needn't be a level. Weight in a distant band can pull a mark far out, and the centre too.", "Densities of states are of both spins, and are converged to about 5%, except beside narrow peaks and in dips. Those at the Fermi level are averaged over about 0.1 eV, so beside a steep edge they take in its tail.", "The rest of the states lies in shells that aren't named, such as most elements' outer s, or in no orbital, as between the atoms. Most metals' empty p shells aren't projected on, so their neighbours' counts and shares take in part of that weight.", "The empty d shell of Sr is projected on for the shares, and not for the counts.", "The d shell of Sr is wide enough to take in part of the neighbours' states, so its weight at the Fermi level can be too high."], "values": {"filled_shells": {"Pd 4d": {"electrons_per_atom": 9.3, "centre_eV": -4.34, "lower_mark_eV": -5.6, "upper_mark_eV": -2.7}, "Al 3p": {"electrons_per_atom": 2.3, "centre_eV": -3.07, "lower_mark_eV": -6.9, "upper_mark_eV": -0.7}}, "states_at_the_fermi_level_per_eV_per_atom": 0.24, "mean_states_per_eV_per_atom_in_ranges_from_the_fermi_level": {"−1.5 to 0 eV": 0.37, "−0.3 to 0 eV": 0.27, "0 to 0.3 eV": 0.25, "0 to 1.5 eV": 0.25}, "shares_at_the_fermi_level_percent": {"Al 3p": 69, "Sr 4d": 14, "Pd 4d": 3, "the rest": 13}, "states_at_the_fermi_level_per_eV_per_atom_of_its_element": {"Sr 4d": 0.28, "Pd 4d": 0.06, "Al 3p": 0.23}}, "structure": {"cell": {"a": 4.343, "c": 8.468}, "sites": [["Sr", "1a", 0, 0, 0], ["Pd", "1b", 0, 0, 0.5], ["Al", "2h", 0.5, 0.5, 0.1527], ["Al", "4i", 0, 0.5, 0.3364]], "relaxed_in": "r²SCAN", "starting_structure": "a calculated one from the Alexandria database"}, "ground_state": {"method": "r²SCAN", "program": "our DFT code", "energy_above_hull_meV_per_atom": 0, "magnetic_order": "none"}, "notes_on_the_results": {"notes": ["Within 1.5 eV of the Fermi level the density of states, per eV and atom and averaged over about 0.1 eV, is highest (0.51) at the lower end of that range. Within 1.5 eV of the Fermi level it is lowest (0.17) at +0.90 eV."]}, "run_times": {"this_property": ["Our DFT code, r²SCAN single point with density of states, 2 runs (8 atoms, 320 k-points, 1,800-point k-mesh for the density of states): 9 s each on 16 vCPUs (AMD EPYC).", "Of these, the runs added for the analysis of the shells (methods run: r²SCAN) used 2.4 vCPU-minutes.", "Of these, the runs added for the analysis of the Fermi level (methods run: r²SCAN) used 2.4 vCPU-minutes.", "A calculation may also rest on runs that weren't added for it."]}}